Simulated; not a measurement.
{"formula": "Th7Rh3", "space_group": "P6_3mc", "property": "relaxed structure and ground state", "method": {"name": "LDA", "program": "dft", "in_general": "The crystal is relaxed with density functional theory in a plane-wave PAW code, using LDA, the local density approximation, with spin. DFT starts from a learned potential's guess (PET-MAD or PET-OMat) where that lies near the starting structure, and from the starting structure too where the guess goes far. A few collinear magnetic orders are tried wherever a moment survives, and the relaxation keeps the starting symmetry unless such an order lowers it. All this is at 0 K, for perfectly ordered crystals, without zero-point energy, spin–orbit coupling, a Hubbard U or long-range dispersion forces.", "caveats": ["Its PAW files were made for PBE, and in tests two programs' LDA formation energies typically differed by 0.01 eV per atom, and by 0.02 in oxides."]}, "notes": ["Thorium has no stable isotope, so this crystal is radioactive."], "structure": {"cell": {"a": 9.807, "c": 6.139}, "sites": [["Th", "2b", "1/3", "2/3", 0], ["Th", "6c", 0.1277, 0.8723, 0.1772], ["Th", "6c", 0.4576, 0.5424, 0.4646], ["Rh", "6c", 0.186, 0.814, 0.727]], "relaxed_in": "LDA", "starting_structure": "a measured one from the Crystallography Open Database", "before_relaxation": {"space_group": "P6_3mc", "cell": {"a": 10.028, "c": 6.293}, "sites": [["Th", "2b", "1/3", "2/3", 0], ["Th", "6c", 0.126, 0.874, 0.19], ["Th", "6c", 0.456, 0.544, 0.47], ["Rh", "6c", 0.185, 0.815, 0.75]]}}, "values": {"volume_Å3_per_atom": 25.57, "density_g_per_cm3": 12.55, "formation_energy_eV_per_atom": -0.542, "band_gap_eV": 0.0, "magnetic_order": "none"}, "measured": ["Measured at an unlisted temperature: a = 10.028 Å and c = 6.293 Å (Ferro and Rambaldi, Acta Crystallographica 14, 1094, 1961; COD 2310902). The relaxed volume is 6.7% smaller. In the measured cell, the relaxed fractional coordinates put every atom within 0.08 Å of its measured place."], "notes_on_the_results": {"notes": ["Relaxed Th₇Rh₃: space group P6_3mc, 20 atoms in the primitive cell, 25.57 Å³ per atom, 12.55 g/cm³", "Neighbours: Th1 has 3 Rh at 3.01 Å and 12 Th at 3.55 to 3.91 Å. Th2 has 4 Rh (2 at 2.82, 1 at 2.94 and 1 at 3.52 Å) and 11 Th (2 at 3.52, 1 at 3.66 and 8 at 3.76 Å). Th3 has 4 Rh (2 at 2.83 and 2 at 3.48 Å, the nearest two 100° apart) and 11 Th at 3.39 to 3.91 Å. Rh has 9 Th (6 at 2.82 to 3.01 and 3 at 3.48 to 3.52 Å).", "Formation energy: −0.542 eV per atom, from fcc Th (space group Fm-3m) and fcc Rh (space group Fm-3m).", "Magnetism: no moments. No lower state came from starting with parallel or opposed spins.", "Band gap (LDA): none, so it is a metal. The density of states at the Fermi level, averaged over about 0.1 eV, is 1.09 per eV per atom."]}, "run_times": {"this_calculation": ["LDA single point, 11 runs (20 atoms): from 44 s (96 k-points, light settings) to 2.1 min (96 k-points, spin-polarised, light settings) on 4 vCPUs (AMD EPYC), summing to 15 min.", "LDA single point (20 atoms, 96 k-points, spin-polarised, light settings): 53 s on 16 vCPUs (AMD EPYC).", "LDA relaxation (20 atoms, 96 k-points, 6 steps): 41 s on 16 vCPUs (AMD EPYC).", "LDA single point with band energies (20 atoms, 112 k-points, bands at 72 k-points): 51 s on 16 vCPUs (AMD EPYC).", "Together these used 98 vCPU-minutes."]}}